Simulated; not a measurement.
{"property": "core-level binding energies and their shifts (XPS)", "surface": "bare Ru(0001)", "species": "What this step leaves on the surface.", "step": "Dissociative adsorption, on bare Ru(0001): Ru(dmbd)(CO)₃ dissociates at a C–H bond of one of the diene's methyls", "equation": "Ru(dmbd)(CO)₃ → C₉H₉O₃Ru* + H*", "notation": "A star marks what is bound to the surface. dmbd is 2,3-dimethylbutadiene and CO is carbonyl.", "molecules": ["Ru(dmbd)(CO)₃, tricarbonyl(2,3-dimethylbutadiene)ruthenium"], "structure_from": "r²SCAN+rVV10 in our DFT code relaxed it, after a search with a learned potential. Nothing here shows that the step occurs, and the product may have lower forms.", "series": ["Core levels after a step on several surfaces: Ru(dmbd)(CO)₃ dissociates at a C–H bond of one of the diene's methyls, changing the surface"], "slab": "The slab was cut from the bulk crystal, with 4 atomic layers. The lowest 2 are held at the bulk's places. Here its cell has 65 Ru, 9 C, 10 H and 3 O in all, on 1.01 nm², which makes 0.99 of the added species per nm².", "definition": "A binding energy is the energy that takes one electron out of that atom's core shell, with the other electrons relaxed and the nuclei held, as in the main line of an X-ray photoelectron spectrum (XPS). It counts from the Fermi level. For a shift from a gas, the clean face's work function is added. A shift is this line less the other, so that a positive one is a higher binding energy. Its initial-state part is the change in the depth of the shell's Kohn–Sham level without a hole, and its final-state part is the rest, which is negative where the hole is better screened. Satellites, multiplets and vibrations are left out.", "method": "Plane-wave PAW DFT in VASP 6.6.1, in r²SCAN, RPBE and PBEsol, all on that one structure, with a cutoff of 450 eV, real-space projectors, Gaussian smearing of 0.15 eV, a shifted 3×3 mesh, and the Coulomb kernel cut off across the vacuum. The PAW files are Ru, C, H and O. Each energy is the difference of two self-consistent total energies, with and without the hole (ΔSCF). The hole is spherical and has no spin, and the rest of the core is frozen. The runs have no spin. The electron goes to the Fermi level. Our own classical correction, for a charge and its mirror image with the calculated dipole, takes out the repulsion of the hole's periodic images. Charges are Bader's, from critic2, and count the hole's own. They're only a rough guide to a shift, since a hole makes its atom's basin swell, and the border between two atoms of one element moves easily. So a species' gain of Bader electrons overstates what the hole draws from the slab, most of all where its atom is bonded to the surface. A bond here is a distance within about 0.4 Å of the sum of two covalent radii.", "scale": "The calculation gives only differences, so each functional is made to match one measured line of each element, which no shift depends on: Ru 3d5/2 at 280 eV from the Fermi level in ruthenium (as given by the X-Ray Data Booklet); C 1s at 290.84 eV in CH4 gas (as given by Wang and Chong, 2025); O 1s at 539.9 eV in H2O gas (as given by Ozaki et al., 2016).", "known_errors": "Our lab check was on faces of metals, clean and with atoms or small molecules. r²SCAN missed 19 measured shifts of the substrate's own top atoms by 0.07 eV on average, or 20% of their mean size (RPBE by 0.06 eV and PBEsol by 0.06 eV), and by 0.1 at most, and had the right sign in 15 of the 15 of 0.2 eV or more. It missed 34 binding energies by 0.20 eV on average, or 0.05% (RPBE by 0.26 eV and PBEsol by 0.27 eV), and by 0.7 at most. In a change of those from one species or surface to another it missed by 0.29 eV, or 23% of the changes' mean size. That met our own marks. It had no case like this one, with such a species on this sort of substrate, so these values' errors may be larger. A transition metal's own line in a compound is less sure: r²SCAN missed 6 measured shifts of Ti, Cr, Fe and Co between gases by 0.45 eV on average, or 18% (HSE06 by 0.30 eV). On the molecules by which we chose the PAW files, r²SCAN's shifts differed on average from those of all-electron PySCF, whose whole core relaxes, by 0.34 eV for Ru (5%; 3 molecules; 0.07 eV in the final-state part alone), 0.05 eV for C (1%; 10 molecules; 0.03 eV in the final-state part alone) and 0.03 eV for O (2%; 8 molecules; 0.05 eV in the final-state part alone). In tests on Al, Cu or Ru, a line moved by 0.02 eV on average and 0.07 at most with the holes twice as far apart, at the same coverage (6 holes, in PBEsol); by 0.01 eV on average and 0.02 at most with a finer k-mesh (6 holes, in PBEsol); by 0.04 eV on average and 0.14 at most with a cutoff of 600 eV and exact projectors (6 holes, in r²SCAN). At the top of a tall species the holes' distance moved one by 0.11 eV. No thicker slab of a metal was tested. No shift of a surface species from a free molecule was checked against measurements, and such a one also has the error of the face's vacuum level. The lines are for this coverage, and include the field of the species in the other cells. In three PBEsol tests outside metals, a quarter of the coverage moved a line by 0.14 to 0.37 eV, or 14 to 27% of the species' change to the vacuum level. A line also depends on its structure: bonds 0.02 Å shorter moved one molecule's Hf 4f by 0.22 eV.", "doubts_on_the_structure": ["Each line's atom is described by its bonds in the structure that was used."], "not_calculated": "The lines of 1 further sort of atom in or beside the species.", "substrate": {"about": "Its own lines are of a hole in a supercell of 96 atoms of the bulk crystal, at the slab's calculated lattice. The scales' crystals have lattices of their own, so even a pure metal's line can differ a little from the one that sets its scale.", "binding_energy_eV": {"Ru 3d5/2": {"r²SCAN": 279.99, "RPBE": 280.0, "PBEsol": 279.99}}, "clean_face's_work_function_eV": {"r²SCAN": 5.05, "RPBE": 4.87, "PBEsol": 5.17}, "work_function_with_the_species_in_r²SCAN_eV": 4.48}, "lines": [{"line": "Ru 3d5/2", "atom": "Ru1", "which_is": "Ru in C9H9O3Ru, bonded to 7 C", "atoms_like_it_with_itself": 1, "bond_lengths_ang": {"C": "1.90 to 2.39"}, "height_over_the_clean_face's_outermost_heavy_atom_ang": 4.2, "doubt": "The hole draws much of an electron from the slab, although it lies over 4 Å above the surface. That state may be weak in a spectrum, whose main line would then lie higher.", "binding_energy_eV": {"r²SCAN": 281.27, "RPBE": 281.15, "PBEsol": 281.04}, "shifts": [{"from": "the substrate's own line", "eV": {"r²SCAN": 1.28, "RPBE": 1.16, "PBEsol": 1.05}, "initial-state_part_in_r²SCAN_eV": 0.6, "final-state_part_in_r²SCAN_eV": 0.68}, {"from": "free Ru(dmbd)(CO)3's Ru bonded to 7 C", "eV": {"r²SCAN": -1.08, "RPBE": -1.19, "PBEsol": -1.0}, "initial-state_part_in_r²SCAN_eV": 1.16, "final-state_part_in_r²SCAN_eV": -2.24}], "in_r²SCAN": {"bader_charge_without_and_with_the_hole_e": [0.77, 0.35], "species'_gain_of_bader_electrons_with_the_hole": 0.83, "correction_for_the_hole's_images_already_included_eV": -0.02}}, {"line": "C 1s", "atom": "C2", "which_is": "C in C9H9O3Ru, bonded to 2 H and C, and to Ru of the surface", "atoms_like_it_with_itself": 1, "bond_lengths_ang": {"H": [1.09, 1.09], "C": [1.45], "surface Ru": [2.18]}, "height_over_the_clean_face's_outermost_heavy_atom_ang": 2.2, "binding_energy_eV": {"r²SCAN": 283.56, "RPBE": 283.59, "PBEsol": 283.63}, "shifts": [{"from": "free Ru(dmbd)(CO)3's C bonded to 3 H and C", "eV": {"r²SCAN": -2.32, "RPBE": -2.37, "PBEsol": -2.11}, "initial-state_part_in_r²SCAN_eV": 0.8, "final-state_part_in_r²SCAN_eV": -3.12}], "in_r²SCAN": {"bader_charge_without_and_with_the_hole_e": [-0.13, -1.14], "species'_gain_of_bader_electrons_with_the_hole": 0.73, "correction_for_the_hole's_images_already_included_eV": -0.01}}, {"line": "O 1s", "atom": "O3", "which_is": "O in C9H9O3Ru, bonded to C", "atoms_like_it_with_itself": 3, "bond_lengths_ang": {"C": [1.14]}, "height_over_the_clean_face's_outermost_heavy_atom_ang": 6.2, "doubt": "The hole draws much of an electron from the slab, although it lies over 4 Å above the surface. That state may be weak in a spectrum, whose main line would then lie higher.", "binding_energy_eV": {"r²SCAN": 533.4, "RPBE": 533.26, "PBEsol": 533.31}, "shifts": [{"from": "free Ru(dmbd)(CO)3's O bonded to C", "eV": {"r²SCAN": -0.72, "RPBE": -0.86, "PBEsol": -0.7}, "initial-state_part_in_r²SCAN_eV": 1.21, "final-state_part_in_r²SCAN_eV": -1.93}], "in_r²SCAN": {"bader_charge_without_and_with_the_hole_e": [-1.14, -0.73], "species'_gain_of_bader_electrons_with_the_hole": 0.85, "range_of_the_like_atoms'_initial-state_shifts_from_this_one_eV": [-0.12, 0.0], "correction_for_the_hole's_images_already_included_eV": -0.06}}, {"line": "C 1s", "atom": "C4", "which_is": "C in C9H9O3Ru, bonded to 2 H, C and Ru, and to Ru of the surface", "atoms_like_it_with_itself": 1, "bond_lengths_ang": {"H": [1.08, 1.11], "C": [1.46], "Ru": [2.23], "surface Ru": [2.37]}, "height_over_the_clean_face's_outermost_heavy_atom_ang": 2.4, "binding_energy_eV": {"r²SCAN": 284.09, "RPBE": 284.11, "PBEsol": 284.17}, "shifts": [{"from": "free Ru(dmbd)(CO)3's C bonded to 2 H, C and Ru", "eV": {"r²SCAN": -0.69, "RPBE": -0.78, "PBEsol": -0.62}, "initial-state_part_in_r²SCAN_eV": 1.57, "final-state_part_in_r²SCAN_eV": -2.26}], "in_r²SCAN": {"bader_charge_without_and_with_the_hole_e": [-0.31, -1.24], "species'_gain_of_bader_electrons_with_the_hole": 0.69, "correction_for_the_hole's_images_already_included_eV": -0.01}}, {"line": "C 1s", "atom": "C5", "which_is": "C in C9H9O3Ru, bonded to 3 C and Ru, and to Ru of the surface", "atoms_like_it_with_itself": 1, "bond_lengths_ang": {"C": [1.47, 1.47, 1.52], "Ru": [2.28], "surface Ru": [2.44]}, "height_over_the_clean_face's_outermost_heavy_atom_ang": 2.5, "binding_energy_eV": {"r²SCAN": 285.03, "RPBE": 285.02, "PBEsol": 285.13}, "shifts": [{"from": "free Ru(dmbd)(CO)3's C bonded to 3 C and Ru", "eV": {"r²SCAN": -0.94, "RPBE": -1.01, "PBEsol": -0.84}, "initial-state_part_in_r²SCAN_eV": 1.41, "final-state_part_in_r²SCAN_eV": -2.35}], "in_r²SCAN": {"bader_charge_without_and_with_the_hole_e": [-0.19, -1.18], "species'_gain_of_bader_electrons_with_the_hole": 0.76, "correction_for_the_hole's_images_already_included_eV": -0.01}}, {"line": "C 1s", "atom": "C6", "which_is": "C in C9H9O3Ru, bonded to 3 C and Ru", "atoms_like_it_with_itself": 1, "bond_lengths_ang": {"C": [1.45, 1.46, 1.47], "Ru": [2.39]}, "height_over_the_clean_face's_outermost_heavy_atom_ang": 2.3, "binding_energy_eV": {"r²SCAN": 285.39, "RPBE": 285.33, "PBEsol": 285.44}, "shifts": [{"from": "free Ru(dmbd)(CO)3's C bonded to 3 C and Ru", "eV": {"r²SCAN": -0.59, "RPBE": -0.7, "PBEsol": -0.53}, "initial-state_part_in_r²SCAN_eV": 1.73, "final-state_part_in_r²SCAN_eV": -2.32}], "in_r²SCAN": {"bader_charge_without_and_with_the_hole_e": [-0.17, -1.17], "species'_gain_of_bader_electrons_with_the_hole": 0.79, "correction_for_the_hole's_images_already_included_eV": 0.0}}, {"line": "C 1s", "atom": "C7", "which_is": "C in C9H9O3Ru, bonded to 2 H, C and Ru", "atoms_like_it_with_itself": 1, "bond_lengths_ang": {"H": [1.08, 1.12], "C": [1.47], "Ru": [2.17]}, "height_over_the_clean_face's_outermost_heavy_atom_ang": 2.5, "binding_energy_eV": {"r²SCAN": 284.27, "RPBE": 284.25, "PBEsol": 284.3}, "shifts": [{"from": "free Ru(dmbd)(CO)3's C bonded to 2 H, C and Ru", "eV": {"r²SCAN": -0.51, "RPBE": -0.64, "PBEsol": -0.48}, "initial-state_part_in_r²SCAN_eV": 1.91, "final-state_part_in_r²SCAN_eV": -2.42}], "in_r²SCAN": {"bader_charge_without_and_with_the_hole_e": [-0.21, -1.15], "species'_gain_of_bader_electrons_with_the_hole": 0.67, "correction_for_the_hole's_images_already_included_eV": -0.01}}, {"line": "C 1s", "atom": "C8", "which_is": "C in C9H9O3Ru, bonded to O and Ru", "atoms_like_it_with_itself": 3, "bond_lengths_ang": {"O": [1.14], "Ru": [1.9]}, "height_over_the_clean_face's_outermost_heavy_atom_ang": 4.6, "doubt": "The hole draws much of an electron from the slab, although it lies over 4 Å above the surface. That state may be weak in a spectrum, whose main line would then lie higher.", "binding_energy_eV": {"r²SCAN": 286.75, "RPBE": 286.5, "PBEsol": 286.69}, "shifts": [{"from": "free Ru(dmbd)(CO)3's C bonded to O and Ru", "eV": {"r²SCAN": -1.21, "RPBE": -1.33, "PBEsol": -1.14}, "initial-state_part_in_r²SCAN_eV": 1.15, "final-state_part_in_r²SCAN_eV": -2.36}], "in_r²SCAN": {"bader_charge_without_and_with_the_hole_e": [1.0, 0.32], "species'_gain_of_bader_electrons_with_the_hole": 0.9, "range_of_the_like_atoms'_initial-state_shifts_from_this_one_eV": [-0.03, 0.04], "correction_for_the_hole's_images_already_included_eV": -0.01}}, {"line": "Ru 3d5/2", "atom": "Ru9", "which_is": "surface Ru bonded to 9 Ru, and to C of the species", "atoms_like_it_with_itself": 3, "bond_lengths_ang": {"Ru": "2.57 to 2.76", "species C": [2.37]}, "height_over_the_clean_face's_outermost_heavy_atom_ang": 0.0, "binding_energy_eV": {"r²SCAN": 279.71, "RPBE": 279.73, "PBEsol": 279.76}, "shifts": [{"from": "the substrate's own line", "eV": {"r²SCAN": -0.28, "RPBE": -0.26, "PBEsol": -0.23}, "initial-state_part_in_r²SCAN_eV": -0.25, "final-state_part_in_r²SCAN_eV": -0.03}], "in_r²SCAN": {"bader_charge_without_and_with_the_hole_e": [0.05, -0.23], "range_of_the_like_atoms'_initial-state_shifts_from_this_one_eV": [-0.06, 0.01], "correction_for_the_hole's_images_already_included_eV": 0.0}}, {"line": "Ru 3d5/2", "atom": "Ru10", "which_is": "surface Ru bonded to H and 9 Ru", "atoms_like_it_with_itself": 4, "bond_lengths_ang": {"H": [1.89], "Ru": "2.56 to 2.73"}, "height_over_the_clean_face's_outermost_heavy_atom_ang": 0.0, "binding_energy_eV": {"r²SCAN": 279.64, "RPBE": 279.65, "PBEsol": 279.66}, "shifts": [{"from": "the substrate's own line", "eV": {"r²SCAN": -0.36, "RPBE": -0.35, "PBEsol": -0.33}, "initial-state_part_in_r²SCAN_eV": -0.29, "final-state_part_in_r²SCAN_eV": -0.07}], "in_r²SCAN": {"bader_charge_without_and_with_the_hole_e": [0.04, -0.25], "range_of_the_like_atoms'_initial-state_shifts_from_this_one_eV": [-0.01, 0.06], "correction_for_the_hole's_images_already_included_eV": 0.0}}], "agreement_of_the_functionals": {"shifts_whose_sign_they_agree_on": 11, "shifts_whose_sign_they_disagree_on": 0, "their_mean_span": "0.16 eV, or 18% of the shifts' mean size"}, "clean_face's_top_atoms'_binding_energies_in_r²SCAN_eV": ["Ru bonded to 9 Ru, 0.0 Å deep: 279.65", "Ru bonded to 12 Ru, 2.0 Å deep: 280.16"], "structure": {"about": "In Å, with z along the outward normal. The atoms with lines are numbered, and the rest of the species and the slab's nearest atoms follow.", "cell_ang": [[10.788, 0.0, 0.0], [-5.394, 9.343, 0.0], [0.0, 0.0, 23.0]], "atoms": ["Ru1 0.00 0.00 0.00", "C2 -2.30 1.78 -1.95", "O3 1.78 1.37 2.06", "C4 -1.23 -0.49 -1.79", "C5 0.24 1.51 -1.70", "C6 -1.11 0.96 -1.89", "C7 1.33 0.53 -1.62", "C8 0.60 -1.75 0.43", "Ru9 -1.09 -0.66 -4.15", "Ru10 -3.78 -0.63 -4.16", "C 0.45 2.94 -1.23", "H -2.23 -0.89 -1.60", "H -0.51 -1.21 -2.23", "H -3.19 1.29 -1.57", "H -2.20 2.79 -1.56", "H 0.01 3.12 -0.25", "H 0.00 3.67 -1.92", "H 1.51 3.16 -1.19", "H 2.33 0.91 -1.40", "H 1.34 -0.42 -2.19", "C -1.57 0.06 1.13", "O -2.50 0.09 1.79", "C 1.10 0.85 1.30", "O 0.96 -2.81 0.67", "H -5.12 -1.40 -3.06", "Ru 1.65 -0.62 -4.16", "Ru -2.44 1.74 -4.12", "Ru 0.29 1.71 -4.13", "Ru -6.47 -5.25 -4.18", "Ru -5.11 0.15 -6.21", "Ru -3.77 -2.18 -6.21", "Ru -1.07 -2.19 -6.21", "Ru -2.42 0.16 -6.22", "Ru 0.28 0.15 -6.22", "Ru -6.47 -0.62 -4.14", "Ru -5.12 -2.97 -4.14", "Ru -2.43 -3.00 -4.17", "Ru -5.14 1.72 -4.17", "Ru 0.29 -2.99 -4.17", "Ru -3.75 -5.28 -4.17", "Ru -7.77 1.72 -4.17", "Ru 1.61 -5.27 -4.17"]}, "run_times": ["the ground state of a slab in VASP, in PBEsol and then RPBE and then r²SCAN (87 atoms): 1,938 s on 16 vCPUs (AMD EPYC).", "a core hole of a slab in VASP, in PBEsol and then RPBE and then r²SCAN, 10 runs (87 atoms): 1,509 to 2,916 s each on 16 vCPUs (AMD EPYC, Intel Xeon)."]}